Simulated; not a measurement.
{"material": "amorphous SiO₂/largely crystalline HfO₂ with an oxide layer of 75% Ca and 25% La", "family": "dipole layers between amorphous silica and largely crystalline hafnia", "design": {"dopant": "La", "codopant": "Ca", "share": 75}, "added_cations_1e14_per_cm2": {"Ca": 5.44, "La": 1.81}, "method": "Learned potentials made this structure. NEP89 quenched the two films, and PET-MAD relaxed them, and then, with every mass set to 25 u, melted the middle of the stack at 5000 K, held it at 3200 K for 4.5 ps, cooled it to 1400 K in 9 ps and then to 100 K, and relaxed it. r²SCAN at 500 eV (PAW, Γ point, dipole correction) then relaxed it for up to 12 steps, towards 0.12 eV/Å. Atoms tagged 0 stayed where the potentials put them, and those tagged 2 moved as one body. The undoped stacks' and crystalline oxides' values were calculated beforehand in the DFT code, with the same PAW files. A threshold shift is the vacuum step of a blank, which is the same stack with a layer of HfO₂, less this stack's.", "check_against_measurements": "This method missed its check: for six elements, differences between mean shifts were 0.32 V off, where 0.25 was allowed and predicting no change gives 0.44. That supports a large change's direction, and not its size. The other quantities are unchecked. No measured shift was compared for Ca.", "limits": "There is no silicon channel, gate metal or fixed charge, and the layer was put at the interface by hand. The potentials have no explicit long-range electrostatics. PET-MAD's energies favour large dipoles more than r²SCAN's do, so it probably exaggerates differences between layers. The slab's free faces can set its gap. The melt's height is fixed by an assumed volume for each oxide, which the added thickness mostly repeats.", "note": "This is one small glass. Its step scatters from glass to glass by 0.6 to 1.2 V, depending on the layer, so only the mean of many is a prediction. A state's shares are as the DFT code divides it among the atoms, and another division would give other shares.", "zero_of_the_shifts": "The blank only adds HfO₂ to HfO₂, which should shift nothing, yet its vacuum step lies 0.26 ± 0.05 V from that of the stack with no layer, for an unknown cause. So the zero of these shifts is unsure by about that much, and those from the blank were mostly more negative than the measured ones.", "threshold_shift_of_all_cells_V": {"mean": -0.811, "standard_error": 0.077, "cells": 128, "mean_from_the_stack_with_no_layer": -0.547}, "r2SCAN": {"vacuum_step_hafnia_less_silica_eV": -1.091, "slab_gap_eV": 4.574, "highest_filled_state_shares": {"O": 0.95, "Si": 0.0, "Hf": 0.04, "Ca": 0.0, "La": 0.0}, "lowest_empty_state_shares": {"O": 0.39, "Si": 0.0, "Hf": 0.6, "Ca": 0.0, "La": 0.0}, "threshold_shift_V": -0.805, "largest_force_left_eV_per_angstrom": 0.523, "dopants": {"Ca": {"effective_coordination_number": 5.11, "oxygen_bond_angstrom": 2.378, "share_of_its_oxygens_on_Si": 0.5, "share_of_its_oxygens_on_Hf": 0.5}, "La": {"effective_coordination_number": 5.51, "oxygen_bond_angstrom": 2.434, "share_of_its_oxygens_on_Si": 0.42, "share_of_its_oxygens_on_Hf": 0.58}}, "Si_O_Si_bridges": 44, "oxygens_on_one_Si": 8, "O_O_bonds": 0}, "structure_from_the_learned_potentials": {"cell_angstrom": [10.5, 10.5, 29.0], "elements": "O O O O Si Si O Si Si Si Si O O Si O O O O Si O O O Si O O O Si Si O Si Si Si Si O O O O Si O O O Si O Si O O O O Si O O O O O O Si Si O Si O O O O O Si O O O O Si O O Hf O O O O O O O O O O O O O O Hf O Hf O Hf O O Hf O O O O O Hf Hf O Hf O O O O O Hf O Hf Hf Hf O Hf O Hf O Hf O O O O O O Hf Hf Hf O Hf O O O Hf Hf Hf O O O O Hf Hf O O Ca La Ca O Ca O O O Ca O O O Ca O La Ca", "tags": "11100110101111110100100100100100010101110111101110000011010011101010010111211112112221122211221212112121222222211222121212121112221211212112111211111111111111111", "positions_angstrom": [[1.026, 3.211, 10.598], [6.932, 7.22, 12.842], [10.39, 5.132, 13.823], [1.158, 9.436, 7.463], [10.282, 9.322, 8.27], [7.872, 7.139, 11.48], [4.281, 9.065, 13.608], [3.871, 9.848, 6.778], [1.597, 2.167, 11.675], [7.702, 5.45, 6.729], [4.474, 0.018, 9.526], [4.849, 6.353, 11.473], [4.117, 3.612, 13.604], [0.069, 8.776, 13.771], [4.938, 6.231, 14.22], [1.392, 2.32, 13.25], [6.388, 6.367, 6.53], [0.823, 0.818, 11.202], [8.786, 3.986, 9.122], [4.925, 8.612, 6.608], [10.169, 4.809, 9.298], [4.45, 1.598, 9.099], [5.206, 7.167, 7.29], [8.543, 0.44, 10.773], [5.641, 7.363, 8.856], [8.546, 9.056, 5.69], [5.732, 6.026, 12.832], [4.771, 2.083, 7.586], [7.656, 3.997, 5.994], [1.101, 4.694, 10.014], [1.164, 9.407, 5.852], [3.706, 4.853, 8.186], [9.131, 0.048, 6.092], [4.896, 4.903, 9.317], [3.899, 6.18, 7.25], [8.043, 3.573, 10.507], [9.299, 10.493, 7.722], [7.265, 3.327, 11.949], [6.111, 10.197, 9.567], [9.321, 6.614, 11.851], [9.624, 7.906, 7.809], [10.052, 10.344, 11.083], [3.203, 2.313, 11.401], [7.193, 10.011, 10.774], [3.994, 10.104, 11.036], [0.422, 7.996, 5.443], [1.158, 9.583, 14.645], [7.132, 6.084, 10.517], [5.603, 6.189, 9.999], [3.931, 3.467, 7.354], [6.352, 2.299, 7.454], [4.395, 0.877, 6.542], [0.125, 0.099, 5.386], [2.744, 9.601, 5.593], [9.354, 8.329, 14.756], [4.416, 2.531, 12.459], [9.46, 7.758, 6.173], [9.942, 9.558, 12.503], [7.792, 2.586, 6.8], [8.871, 6.288, 5.953], [8.206, 2.598, 12.976], [5.811, 2.619, 11.629], [1.186, 5.637, 11.366], [8.246, 1.367, 5.81], [4.767, 10.108, 12.509], [8.867, 2.793, 8.011], [6.681, 4.694, 12.77], [2.251, 5.004, 8.884], [7.91, 5.144, 8.334], [0.17, 6.097, 12.563], [3.472, 9.816, 8.365], [10.456, 9.357, 9.861], [1.505, 2.23, 17.402], [0.75, 7.76, 17.775], [1.542, 9.494, 23.611], [3.308, 7.867, 17.891], [0.156, 2.276, 15.925], [8.69, 7.448, 17.806], [6.142, 7.838, 17.895], [6.784, 5.996, 23.614], [3.157, 9.477, 19.978], [7.17, 2.774, 16.057], [1.856, 7.744, 21.794], [9.6, 9.499, 23.562], [9.596, 6.003, 23.569], [8.774, 4.316, 17.933], [0.569, 0.287, 17.664], [5.637, 0.746, 23.183], [4.387, 4.253, 21.601], [8.229, 5.999, 22.092], [5.777, 6.082, 19.7], [4.65, 7.762, 19.431], [4.387, 0.746, 21.596], [7.112, 4.248, 21.798], [7.274, 5.98, 18.257], [7.111, 0.747, 21.798], [3.207, 6.036, 19.901], [4.343, 6.006, 23.559], [8.515, 5.999, 19.968], [3.63, 2.587, 19.85], [5.641, 4.248, 23.186], [4.357, 0.714, 19.442], [7.111, 7.748, 21.801], [4.505, 4.449, 19.466], [1.86, 0.746, 21.794], [9.639, 0.747, 21.608], [9.598, 2.497, 23.563], [6.786, 9.498, 23.614], [1.857, 4.25, 21.789], [2.975, 9.495, 22.078], [4.344, 9.498, 23.551], [9.895, 0.667, 19.505], [1.902, 9.377, 18.362], [0.394, 0.746, 23.189], [9.638, 4.25, 21.609], [5.636, 7.747, 23.187], [8.585, 0.775, 17.968], [0.395, 4.246, 23.19], [8.435, 9.442, 19.859], [0.392, 7.744, 23.192], [0.487, 9.405, 19.813], [1.541, 5.992, 23.612], [0.573, 2.308, 19.398], [1.541, 2.499, 23.605], [7.041, 5.78, 16.21], [6.048, 1.125, 18.41], [7.523, 2.571, 17.988], [2.977, 5.997, 22.081], [8.227, 9.498, 22.09], [4.344, 2.498, 23.55], [10.085, 4.172, 19.46], [6.785, 2.497, 23.61], [5.604, 9.536, 19.692], [3.054, 0.568, 17.917], [8.229, 2.497, 22.089], [9.868, 7.631, 19.454], [2.976, 2.499, 22.076], [6.142, 3.987, 18.359], [8.535, 2.505, 19.935], [9.639, 7.744, 21.608], [0.559, 5.978, 19.542], [2.098, 6.029, 17.946], [7.093, 9.723, 18.304], [4.386, 7.746, 21.598], [6.366, 10.088, 12.178], [2.545, 0.873, 14.576], [6.792, 7.904, 15.306], [9.523, 0.142, 15.986], [1.091, 4.202, 17.872], [1.834, 4.021, 14.648], [1.858, 6.086, 15.896], [3.814, 4.924, 17.632], [7.848, 8.53, 10.707], [8.956, 3.448, 14.773], [2.947, 2.609, 16.054], [4.44, 1.055, 13.24], [7.325, 9.762, 16.304], [10.101, 6.64, 16.087], [0.902, 7.447, 13.207], [5.202, 4.073, 15.784], [2.926, 7.526, 14.462]]}, "structure_after_r2SCAN": {"cell_angstrom": [10.5, 10.5, 29.0], "elements": "O O O O Si Si O Si Si Si Si O O Si O O O O Si O O O Si O O O Si Si O Si Si Si Si O O O O Si O O O Si O Si O O O O Si O O O O O O Si Si O Si O O O O O Si O O O O Si O O Hf O O O O O O O O O O O O O O Hf O Hf O Hf O O Hf O O O O O Hf Hf O Hf O O O O O Hf O Hf Hf Hf O Hf O Hf O Hf O O O O O O Hf Hf Hf O Hf O O O Hf Hf Hf O O O O Hf Hf O O Ca La Ca O Ca O O O Ca O O O Ca O La Ca", "tags": "11100110101111110100100100100100010101110111101110000011010011101010010111211112112221122211221212112121222222211222121212121112221211212112111211111111111111111", "positions_angstrom": [[1.173, 3.73, 11.176], [6.946, 7.34, 12.612], [10.405, 5.496, 13.448], [1.158, 9.436, 7.463], [10.282, 9.322, 8.27], [7.874, 7.293, 11.251], [4.539, 9.273, 13.598], [3.871, 9.848, 6.778], [1.689, 2.25, 11.604], [7.702, 5.45, 6.729], [4.486, 0.028, 9.487], [4.875, 6.339, 11.398], [4.079, 3.837, 13.23], [0.3, 9.186, 13.624], [5.014, 6.392, 14.101], [1.603, 2.012, 13.169], [6.388, 6.367, 6.53], [0.777, 1.246, 10.696], [8.786, 3.986, 9.122], [4.925, 8.612, 6.608], [10.229, 4.681, 9.296], [4.45, 1.598, 9.099], [5.206, 7.167, 7.29], [8.58, 0.578, 10.589], [5.641, 7.363, 8.856], [8.546, 9.056, 5.69], [5.798, 6.111, 12.733], [4.771, 2.083, 7.586], [7.656, 3.997, 5.994], [1.128, 4.879, 10.052], [1.164, 9.407, 5.852], [3.706, 4.853, 8.186], [9.131, 0.048, 6.092], [4.93, 4.879, 9.275], [3.899, 6.18, 7.25], [8.104, 3.613, 10.515], [9.299, 10.493, 7.722], [7.336, 3.38, 11.94], [6.119, 10.273, 9.43], [9.375, 7.02, 11.61], [9.624, 7.906, 7.809], [10.135, 10.628, 10.895], [3.261, 2.34, 11.165], [7.248, 10.141, 10.586], [4.072, 10.128, 11.015], [0.422, 7.996, 5.443], [1.497, 9.754, 14.533], [7.175, 6.098, 10.44], [5.633, 6.163, 9.952], [3.931, 3.467, 7.354], [6.352, 2.299, 7.454], [4.395, 0.877, 6.542], [0.125, 0.099, 5.386], [2.744, 9.601, 5.593], [9.488, 8.859, 14.506], [4.444, 2.665, 12.212], [9.46, 7.758, 6.173], [10.243, 10.113, 12.417], [7.792, 2.586, 6.8], [8.871, 6.288, 5.953], [8.296, 2.725, 12.985], [5.894, 2.757, 11.491], [1.204, 6.184, 11.027], [8.246, 1.367, 5.81], [4.919, 10.274, 12.424], [8.867, 2.793, 8.011], [6.769, 4.782, 12.77], [2.251, 5.004, 8.884], [7.91, 5.144, 8.334], [0.24, 6.542, 12.286], [3.472, 9.816, 8.365], [10.502, 9.438, 9.852], [1.438, 2.674, 16.958], [0.716, 8.141, 17.299], [1.582, 9.912, 23.082], [3.282, 8.255, 17.255], [0.082, 2.964, 15.564], [8.574, 8.123, 17.444], [6.084, 8.162, 17.262], [6.824, 6.414, 23.084], [3.163, 9.864, 19.39], [7.106, 3.113, 15.667], [1.896, 8.162, 21.265], [9.639, 9.917, 23.032], [9.636, 6.421, 23.039], [8.817, 4.718, 17.453], [0.567, 0.74, 17.082], [5.677, 1.164, 22.653], [4.426, 4.671, 21.072], [8.268, 6.417, 21.562], [5.803, 6.518, 19.17], [4.629, 8.151, 18.839], [4.426, 1.164, 21.067], [7.152, 4.666, 21.269], [7.331, 6.396, 17.76], [7.151, 1.165, 21.268], [3.238, 6.474, 19.388], [4.382, 6.424, 23.03], [8.535, 6.421, 19.43], [3.665, 2.975, 19.281], [5.68, 4.666, 22.656], [4.369, 1.087, 18.883], [7.15, 8.166, 21.271], [4.535, 4.871, 18.96], [1.9, 1.164, 21.265], [9.679, 1.166, 21.078], [9.638, 2.915, 23.033], [6.825, 9.916, 23.084], [1.897, 4.668, 21.259], [3.014, 9.913, 21.548], [4.383, 9.917, 23.022], [9.906, 1.06, 18.985], [1.884, 9.783, 17.748], [0.434, 1.164, 22.66], [9.678, 4.668, 21.08], [5.676, 8.165, 22.657], [8.586, 1.164, 17.457], [0.434, 4.665, 22.66], [8.476, 9.909, 19.407], [0.432, 8.163, 22.663], [0.538, 9.848, 19.263], [1.581, 6.41, 23.083], [0.58, 2.682, 18.948], [1.581, 2.918, 23.076], [7.591, 6.266, 15.679], [6.071, 1.545, 17.973], [7.517, 2.947, 17.572], [3.017, 6.416, 21.551], [8.266, 9.916, 21.561], [4.384, 2.916, 23.021], [10.11, 4.586, 18.986], [6.825, 2.915, 23.08], [5.634, 9.888, 19.091], [3.16, 0.862, 17.243], [8.269, 2.915, 21.559], [9.896, 8.098, 18.981], [3.016, 2.917, 21.546], [6.17, 4.431, 17.863], [8.559, 2.915, 19.437], [9.679, 8.162, 21.078], [0.552, 6.418, 19.086], [2.054, 6.418, 17.494], [7.174, 10.027, 17.777], [4.426, 8.164, 21.069], [6.503, 10.238, 12.042], [2.962, 0.94, 14.675], [6.836, 8.354, 14.868], [9.304, 0.914, 15.3], [1.181, 4.581, 17.588], [1.657, 4.142, 14.119], [1.738, 6.309, 15.507], [3.83, 5.366, 17.154], [7.81, 8.645, 10.43], [8.692, 4.242, 14.564], [2.948, 3.035, 15.688], [4.583, 1.246, 13.081], [7.22, 10.294, 15.793], [9.982, 7.028, 15.694], [1.001, 7.829, 12.978], [5.032, 4.243, 15.444], [3.008, 7.776, 14.433]]}, "run_times": ["melt and quench of 2 cells with the learned potential PET-MAD, 64 runs (161 atoms): 1,942 to 5,912 s each on 4 vCPUs (AMD EPYC, Intel Xeon).", "r²SCAN relaxation, 128 runs (161 atoms): 113 to 760 s each on 16 vCPUs (AMD EPYC, Intel Xeon).", "HSE06 single point, 4 runs (161 atoms): 579 to 783 s each on 16 vCPUs (AMD EPYC, Intel Xeon)."]}